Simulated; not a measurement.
{"formula": "CsAlBP2O8(OH)", "space_group": "P2_1/c", "property": "refractive index and optical absorption", "method": {"name": "r²SCAN by independent particles, moved to HSE06's gap, without excitons, local fields, phonons or spin–orbit coupling", "program": "dft", "known_error": "In our tests on 54 crystals with direct gaps over 1.2 eV, it missed the refractive index measured below the gap by 3% on average, while Abbe numbers were about a quarter too high, and absorption near the edge was often only half the measured."}, "notes": ["The onsets share the error of HSE06's gap. In our tests on 19 crystals other than halides to which it gave over 6 eV, HSE06 missed the measured gap, mostly an edge of absorption, by 0.65 eV on average, and was usually too narrow.", "The remaining notes are on the crystal's structure and ground state.", "The gap in r²SCAN is typically 20 to 30% too narrow, by our tests."], "structure": {"cell": {"a": 9.284, "b": 8.726, "c": 9.499, "beta": 104.72}, "sites": [["Cs", "4e", 0.1946, 0.382, 0.0569], ["Al", "4e", 0.1969, 0.6537, 0.4288], ["H", "4e", 0.3938, 0.0504, 0.0027], ["B", "4e", 0.343, 0.0336, 0.2021], ["P", "4e", 0.0707, 0.5727, 0.7012], ["P", "4e", 0.411, 0.7275, 0.2193], ["O", "4e", 0.0744, 0.5116, 0.3079], ["O", "4e", 0.0763, 0.654, 0.561], ["O", "4e", 0.0956, 0.6809, 0.831], ["O", "4e", 0.1999, 0.05, 0.2366], ["O", "4e", 0.3101, 0.0242, 0.0405], ["O", "4e", 0.3368, 0.6328, 0.315], ["O", "4e", 0.3345, 0.7173, 0.059], ["O", "4e", 0.4248, 0.1731, 0.2559], ["O", "4e", 0.4281, 0.6016, 0.7697]], "relaxed_in": "r²SCAN", "starting_structure": "a measured one from the Crystallography Open Database"}, "values": {"refractive_index_at_long_wavelengths": 1.57, "electronic_permittivity": 2.48, "refractive_index_at_589_nm": 1.58, "refractive_index_at_589_nm_by_polarisation": {"along b": 1.58, "at 51° from a": 1.58, "at 36° from c": 1.59}, "birefringence_at_long_wavelengths": 0.01, "birefringence_at_589_nm": 0.01, "abbe_number": 91, "onset_of_direct_absorption_at_1_per_μm_eV": 8.05, "onset_above_band_gap_eV": 0.85, "onset_of_direct_absorption_at_10_per_μm_eV": 9.44, "direct_absorption_at_589_nm_per_μm": 0, "efficiency_of_an_ideal_solar_cell_0.5_μm_thick_by_direct_absorption_percent": 0.0}, "ground_state": {"method": "r²SCAN", "program": "dft", "energy_above_hull_meV_per_atom": 0, "magnetic_order": "none"}, "notes_on_the_results": {"notes": ["Every transition is moved up by 1.17 eV, which makes the least direct gap 7.21 eV, as in HSE06. That is also its band gap, to within 0.02 eV.", "The transition across r²SCAN's least direct gap, at Γ, is forbidden or nearly so: its Kane energy 2|p|²/m is under 0.01 eV. The first transition at that point whose mean Kane energy is 1 eV or more lies 1.56 eV higher.", "Direct absorption that is under 1 per μm, but can still matter in a thick piece, begins at the least direct gap of 7.21 eV.", "Some polarisation reaches 1 per μm at 8.03 eV, and at 8.66 eV all of them do, a spread of 0.63 eV. The first polarisation lies at 50° from c and the last at 24° from a, 79° apart. In between, the strongest absorption falls back to 1.1 per μm, at 8.14 eV.", "Up to 14 eV, the mean ε₂, smoothed by 0.1 eV, has a peak of 2.7 at 13.1 eV."]}, "run_times": {"this_property": ["HSE06 single point with band energies (60 atoms, 8 k-points, bands at 4 k-points): 33 s on 32 vCPUs (AMD EPYC).", "r²SCAN single point with independent-particle optics (60 atoms, 24 k-points, 12-point k-mesh for the optics, 336 bands, k·p interpolation between the k-points): 53 s on 16 vCPUs (AMD EPYC).", "r²SCAN single point with independent-particle optics (60 atoms, 24 k-points, 1 k-point for the optics, 116 empty bands): 36 s on 16 vCPUs (AMD EPYC).", "Together these used 41 vCPU-minutes."]}}